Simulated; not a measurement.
{"film": "amorphous In–Ga–Zn oxide (In:Ga:Zn = 5:1:3)", "defect": "one added H", "method": "Plane-wave PAW DFT in VASP 6.6.1, with the potentials In_d, Ga_d_GW, Zn, O and H, at 450 eV, in a periodic amorphous cell of about 72 metal atoms, made self-consistent at the one k-point (¼, ¼, ¼). Each run begins with a rough one in PBEsol, which in a charged cell gives a BRMIX warning, as it starts from neutral atoms. Every run is a single point at a structure that r²SCAN relaxed in our DFT code, in a cell that a learned potential had quenched. A defect's structure is a minimum from a search about one site. It needn't be the lowest there, nor its charge the stable one. The cell has one defect for about 100 O, and a uniform background cancels any charge. Its O are matched to the perfect film's by the least movement, which also names any vacant site, and a distance from the defect is from the nearest of that site and its H. r²SCAN and LAK are meta-GGAs, and HSE06 is a screened hybrid. A quadrupole coupling, as NMR sees it, is C_Q = eQV_zz/h, where V_zz is the largest principal value in size of the electric field gradient at the nucleus, with the atoms at rest and no spin. η is that tensor's asymmetry, from 0 to 1, and near 1 the sign of C_Q means little. Q is 2.85783 for ²H, −25.58 for ¹⁷O, 772 for ¹¹⁵In, 107 for ⁷¹Ga and 122 for ⁶⁷Zn, in mb (Pyykkö, Mol. Phys. 116, 1328, 2018), the last good to 8%. The cores are frozen, so their polarisation is left out. The atoms described are any H, any hydroxyl's O, the nearest metal to any H on metal and, where electrons are trapped, the nearby metal or pair of metals whose spheres gain most s electrons in r²SCAN. Beside an H, those must also match the metals that hold the electrons in our DFT code. If that leaves no O or no metal, the most changed one is added, which is that within 4 Å whose 1s level the defect moves most, up or down. In, Ga and Zn count as bonded to O within 2.65, 2.35 and 2.5 Å, and to H within 2.45, 2.2 and 2.25, and H to O within 1.3.", "film's_making": "The film is modelled by 6 cubic, periodic and stoichiometric cells of 168 atoms, with no surface and no hydrogen of their own. A learned potential cooled each from a melt, at 10 K/ps from 1,900 to 700 K, at no pressure. 2 more of this film's cells were dropped for beginning to crystallise. r²SCAN relaxed the cells to zero pressure, though a cube keeps a shear stress of about 1 GPa, and aged them: it put a vacancy (neutral, and +2) or a proton at each O, or a hydride beside each metal atom, relaxed, undid that and relaxed again, and kept any form that was over 0.04 eV lower with no O–O or metal–metal bond. A wider search can still find lower ones. A sputtered or ALD film isn't made so, and its structure may differ.", "known_errors": "Against PySCF's r²SCAN with all electrons in 11 small molecules, the gradients at In, Ga and Zn were on average 10 to 12% too small with the usual potentials, and 2 to 4% with semicore ones, which free the next s and p shells. With either they were about 4% too small at O, and 3% too large at H. In four cells of amorphous InGaZnO₄, semicore potentials raised In's by 10%, Ga's by 9% and Zn's by 4%. No value here is corrected for that. In five defects' cells with the usual potentials, a cutoff of 600 eV or four k-points moved an element's in r²SCAN by under 1% on average. No larger cell was tried, and no second code has repeated a film.", "lab_check": "Against seven measured couplings of Zn, Ga and O in crystalline oxides and hydroxides, r²SCAN's median miss was 20%, which misses our bar of 15%, LAK's 20% and HSE06's 18%. r²SCAN's were 20 to 26% too small at three Ga, 43% at the one Zn, and up to 17% too large at three O. With semicore potentials, which we tried afterwards, its median miss was 18%. We found none at In or H, or in a film.", "series": "Quadrupole couplings: added H atoms in amorphous In–Ga–Zn oxide (In:Ga:Zn = 5:1:3)", "cell": {"name": "cell 5, site 82", "atoms_with_no_defect": "In40 Ga8 Zn24 O96", "side_Å": 12.97, "film's_density_g/cm³": 6.31}, "charge": "+1", "hydrogen_is": "a hydroxyl", "atoms_within_4_Å_of_the_defect_or_described_below,_by_their_numbers_in_this_cell,_xyz_in_Å": "H 168: 0.00 0.00 0.00; O 119: -0.31 0.84 -0.43; O 166: 0.05 -1.74 0.40; Ga 46: 1.61 -1.83 -0.53; O 156: 1.03 -0.98 -2.10; In 4: -1.61 1.72 1.14; In 24: -0.96 -0.25 -2.42; In 33: 1.01 2.65 -0.39; O 118: -2.82 -0.06 0.69; In 32: -2.16 -2.24 0.41; O 84: 0.31 2.76 1.58; O 108: 3.04 -1.02 0.35; O 82: -2.37 -1.57 -1.64; O 165: 2.57 1.70 -1.36; Zn 52: 0.11 -2.67 2.11; O 75: -2.30 2.81 -0.47; O 107: -0.30 1.56 -3.34; O 128: -1.53 0.88 3.27; In 1: 2.23 0.40 -3.03; O 94: -1.87 -2.20 2.46; Zn 49: 3.77 0.61 -0.32; O 79: 1.68 0.41 3.61", "nuclei": [{"nucleus": "²H of atom 168", "is": "a hydroxyl's H", "neighbours_(and_how_many_O_each_metal_has)": "nearest O at 0.992 and 1.78 Å; its O has In at 2.21 Å (6 O), In at 2.24 Å (5 O), In at 2.37 Å (6 O)", "C_Q_MHz": {"r²SCAN": 0.216, "LAK": 0.215, "HSE06": 0.217}, "η": {"r²SCAN": 0.04, "LAK": 0.05, "HSE06": 0.04}}, {"nucleus": "¹⁷O of atom 119", "is": "a hydroxyl's O", "neighbours_(and_how_many_O_each_metal_has)": "In at 2.21 Å (6 O), In at 2.24 Å (5 O), In at 2.37 Å (6 O); H at 0.992 Å", "from_the_defect_Å": 0.99, "in_the_perfect_film": "In at 2.10 Å (5 O), In at 2.13 Å (6 O), In at 2.17 Å (6 O), In at 2.55 Å (6 O)", "moved_from_there_Å": 0.48, "in_the_perfect_film_in_r²SCAN": {"C_Q_MHz": 3.94, "η": 0.89}, "C_Q_MHz": {"r²SCAN": -4.9, "LAK": -5.17, "HSE06": -4.89}, "η": {"r²SCAN": 0.5, "LAK": 0.46, "HSE06": 0.51}}, {"nucleus": "¹¹⁵In of atom 33", "is": "the most changed metal within 4 Å", "neighbours": "O at 2.07, 2.09, 2.09, 2.16 and 2.24 Å; nearest metal Zn at 2.98 Å", "from_the_defect_Å": 2.87, "in_the_perfect_film": "O at 2.08, 2.09, 2.10, 2.12 and 2.21 Å; nearest metal Zn at 2.99 Å", "moved_from_there_Å": 0.04, "in_the_perfect_film_in_r²SCAN": {"C_Q_MHz": 258, "η": 0.6}, "C_Q_MHz": {"r²SCAN": 186, "LAK": 183, "HSE06": 193}, "η": {"r²SCAN": 0.78, "LAK": 0.78, "HSE06": 0.79}}], "other_atoms_within_4_Å": {"columns": "the atom (and its neighbours), its distance from the defect in Å, C_Q in MHz in the perfect film in r²SCAN, the same here in r²SCAN, LAK and HSE06, and η here in r²SCAN", "rows": ["O 166 (InGaZn) 1.79 -4.99 -4.06 -3.81 -4.28 0.45", "Ga 46 (4 O) 2.49 -20.3 19.6 19.6 -20.4 0.99", "O 156 (In2Ga) 2.54 4.71 4.95 4.67 5.14 0.36", "In 4 (6 O) 2.61 -86 115 115 123 0.54", "In 24 (6 O) 2.62 -114 -179 -179 -186 0.81", "O 118 (In4) 2.91 3.78 3.87 3.65 4.05 0.95", "In 32 (6 O) 3.14 -225 -253 -251 -267 0.32", "O 84 (In4) 3.20 -1.57 -1.71 -1.54 -1.87 0.12", "O 108 (InGaZn) 3.23 5.17 5.15 4.72 5.39 0.55", "O 82 (In4) 3.28 2.27 2.25 2.08 2.39 0.35", "O 165 (In2Zn2) 3.37 2.14 2.50 2.33 2.65 0.10", "Zn 52 (5 O) 3.41 -17.6 -14.0 -14.0 -14.3 0.85", "O 75 (In2Zn) 3.67 3.21 4.35 3.98 4.63 0.78", "O 107 (In4) 3.70 0.95 1.52 1.49 1.55 0.12", "O 128 (In3Zn) 3.72 1.87 1.74 1.49 1.91 0.88", "In 1 (5 O) 3.79 339 324 321 341 0.89", "O 94 (In2Zn) 3.79 3.39 3.46 3.18 3.75 0.57", "Zn 49 (4 O) 3.83 37.4 37.5 38.4 38.0 0.05", "O 79 (InZn2) 4.00 4.47 4.41 4.03 4.60 0.33"]}, "run_times": ["r²SCAN ground state, with core levels and field gradients, in VASP, 2 runs (168 to 169 atoms): 577 to 848 s each on 16 vCPUs (Intel Xeon).", "LAK ground state, with core levels and field gradients, in VASP (169 atoms): 653 s on 16 vCPUs (Intel Xeon).", "HSE06 ground state, with core levels and field gradients, in VASP (169 atoms): 2,058 s on 16 vCPUs (AMD EPYC)."]}